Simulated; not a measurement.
{"formula": "Gd3CdAlS7", "space_group": "P6_3", "property": "effective masses", "method": {"name": "r²SCAN without spin–orbit coupling or phonons, as the bare bands' conductivity masses, averaged over each edge's carriers at 300 K", "program": "The DFT code and BoltzTraP2 26.3.1", "known_error": "We have no test on magnets or on bands as narrow as its electrons', whose masses depend strongly on the functional, and whose real carriers often hop as small polarons."}, "notes": ["A carrier's mass is the harmonic mean over directions.", "The distance to the next band is the least at one k-point, among the states within 0.1 eV of the edge.", "The masses are averaged over magnetic domains.", "Spin–orbit coupling on its heavy atoms can change the masses markedly.", "The moments are held in their order, which a real crystal may have lost at 300 K. Another order, even of nearly the same energy, can halve or double a heavy mass.", "Values are capped at 50 mₑ. A heavier mass is only rough, and the interpolation's noise can make it far too light.", "Coordinates of k are in the reciprocal axes of the conventional cell.", "The remaining notes are on the crystal's structure and ground state.", "The gap in r²SCAN is typically 20 to 30% too narrow, by our tests.", "r²SCAN can choose the wrong magnetic order, or give one to a crystal that really has none."], "caution": "Some of these results are doubtful; see the notes after them.", "values": {"electron_mass_mₑ": "over 50", "electron_masses_by_direction_mₑ": {"in the ab plane": "over 50", "along c": "over 50"}, "electron_density_of_states_mass_mₑ": 23, "effective_density_of_conduction_states_at_300_K_per_cm3": 2.7e+21, "conduction_bottom_at": "near k = (0.11, 0.07, 0.26)", "distance_to_the_next_conduction_band_of_its_spin_eV": 0.0, "hole_mass_mₑ": 2.1, "hole_masses_by_direction_mₑ": {"in the ab plane": 2.0, "along c": 2.4}, "hole_density_of_states_mass_mₑ": 4.5, "effective_density_of_valence_states_at_300_K_per_cm3": 2.4e+20, "valence_top_at": "near k = (0, 0, 0.21)", "distance_to_the_next_valence_band_of_its_spin_eV": 0.0}, "structure": {"cell": {"a": 9.806, "c": 6.263}, "sites": [["Gd", "6c", 0.1525, 0.3818, 0], ["Cd", "2a", 0, 0, 0.316], ["Al", "2b", "1/3", "2/3", 0.4234], ["S", "2b", "1/3", "2/3", 0.7835], ["S", "6c", 0.0957, 0.5734, 0.2683], ["S", "6c", 0.1104, 0.2556, 0.5837]], "relaxed_in": "r²SCAN", "starting_structure": "a calculated one from the Materials Project"}, "ground_state": {"method": "r²SCAN", "program": "dft", "energy_above_hull_meV_per_atom": 46, "magnetic_order": "antiferromagnetic", "kind_of_order_is_decided_in_this_method": false}, "notes_on_the_results": {"notes": ["Electrons, whose edge lies at a point near k = (0.11, 0.07, 0.26): 96 mₑ in the ab plane and 78 along c, with a harmonic mean of 89. Their density-of-states mass, with all bands and valleys, is 22.6 mₑ. At the edge's own wavevector, the next band of its spin lies 0.06 eV higher. Among the states within 0.1 eV of the edge, that vertical distance falls to zero.", "HSE06 puts the conduction bottom near k = (0, 0, 0.25), so the electrons' masses may differ from these.", "The conduction bottom is probably gadolinium's empty 4f level, as it chiefly was in 161 of the 162 similar crystals with such heavy electrons whose edges we analysed. The electrons' masses then depend strongly on where that level falls, and in one repeat a second code's was nearly three times as heavy.", "A check of the slopes at some points suggests that the interpolation makes the electrons about 12% too heavy.", "The remaining notes are on the crystal's structure and ground state.", "The magnetic order is undecided, since the lowest states are too close to rank with confidence."]}, "run_times": {"this_property": ["r²SCAN single point with band energies, 10 runs (24 atoms, 96 k-points, spin-polarised): from 92 s (bands at 2 k-points) to 5.6 min (bands at 160 k-points) on 16 vCPUs (AMD EPYC), summing to 32 min.", "BoltzTraP2, band interpolation and Boltzmann transport (24 atoms, 54 bands, 613 irreducible k-points): 19 s on 4 vCPUs (Intel Xeon).", "Together these used 8.7 vCPU-hours."]}}